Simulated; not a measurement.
{"title": "AsH₂C(CH₃)₃(g) → AsHC(CH₃)₃* + H*, at two atoms of one trimer (bare As and bare As) on GaAs(111)B-2×2", "sort": "dissociative adsorption", "process": "epitaxy on GaAs from the vapour, or its doping, pretreatment or contamination", "equation": "AsH₂C(CH₃)₃(g) → AsHC(CH₃)₃* + H*", "surface": "GaAs(111)B-2×2: one As trimer and one rest atom in each 2×2 unit. It is clean. The site is two atoms of one trimer (As and As), which are bare. In the equation, * marks a group on the surface.", "molecules": ["tert-butylarsine"], "series": [{"series": "dissociative adsorption, as the face changes (reaction: AsH₂C(CH₃)₃(g) → AsHC(CH₃)₃* + H*; crystal: GaAs; cover of the other sites: none)", "what_changes": "the face", "here": "(111)B-2×2, at two atoms of one trimer (bare As and bare As)"}, {"series": "dissociative adsorption, as the reaction changes (crystal: GaAs; face: (111)B-2×2; cover of the other sites: none; at two atoms of one trimer (bare As and bare As))", "what_changes": "the reaction", "here": "AsH₂C(CH₃)₃(g) → AsHC(CH₃)₃* + H*"}, {"series": "dissociative adsorption, as the crystal changes (reaction: AsH₂C(CH₃)₃(g) → AsHC(CH₃)₃* + H*; face: (111)B-2×2; cover of the other sites: none; at two atoms of one trimer (bare As and bare As))", "what_changes": "the crystal", "here": "GaAs"}], "method": {"slab": "The slab has 6 atomic layers, and was built at the bulk's r²SCAN+rVV10 lattice constants. Its lowest two layers are held, as is the underside's ending of H on three dangling bonds in four and AsH₃ on the fourth. The top's reconstruction and cover were chosen, and weren't tested against others. For this record DFT relaxed all but the 45 held atoms of the slab's 102 (Ga₃₆As₄₈H₁₈), in a periodic cell of 13.83 by 13.83 Å at 60° (1.66 nm²) that is 30 Å high.", "dft": "Plane-wave PAW DFT in our DFT code, with a cutoff of 510 eV (around which the plane waves fade out), a 2×2 mesh of k-points shifted from Γ by 0.5 and 0.5 of a step, Gaussian smearing of 0.02 eV and a dipole correction. Each gas is one molecule in a box, at the same cutoff. Structures were converged on r²SCAN+rVV10's own forces, to 0.03 eV/Å unless a doubt says otherwise, by our optimiser, in which a learned potential only chooses the next point. Each energy is then a single point with a search for lower electronic states, magnetic ones included. The values in HSE06-D3(BJ), rev-vdW-DF2 and RPBE are such single points on r²SCAN+rVV10's structures, and not those methods' own minima or saddles. RPBE has no dispersion term, so can put a state that dispersion binds, as it does a large adsorbed molecule, far too high. The values on a finer k-mesh are single points on the same structures.", "search": "Paths were searched with the potential PET-MAD (PET-MAD-S 1.6, learned from r²SCAN without spin), with D3(BJ) added. From 2 choices of reacting atoms it relaxed 112 poses with the bonds half made, tried to climb from 18 of them to saddles, and drove the bonds from 10 other starts, and found 7 paths, repeats included. 4 of the lowest paths were then tried in DFT. The record gives one that runs downhill from the gas if there is one, and otherwise the lowest, preferring those without side reactions. Each saddle has a negative curvature in DFT, and was followed down on both sides. A lower path, or another reaction altogether, may exist. Any barrier between the gas and the path's start wasn't searched for in DFT.", "zero_point_terms": "They are harmonic, from the vibrations of 9 atoms at and around the reacting bonds, with all the others held. Each is for r²SCAN+rVV10's own states, and needn't suit a method whose value is between others. None is given for a value whose free molecule isn't wholly among those atoms.", "warnings": "The optimiser's points go through the program's interface for dynamics, which can warn of a trajectory's energy whenever the search jumps to an unrelated structure. A real change of electronic state at a given structure shows against its single point, and is then listed as a doubt."}, "known_errors": ["This sort of step missed our check against measurements. Against 3 measured activation energies of hydrides' and HCl's sticking on Si(001) and Ge(001), with zero-point terms added and the lowest of our mechanisms for each, r²SCAN+rVV10 was off by 0.33 eV on average (98% of their mean size), and too low in each. On the same structures the error was 0.26 eV (77%) in HSE06-D3(BJ), 0.21 eV (62%) in rev-vdW-DF2, 0.19 eV (57%) in RPBE. An apparent activation energy of sticking is only a rough measure of the saddle's energy from the gas.", "In 94 random steps of this kind, a second search with two to four times the tries found a path more than 0.1 eV lower, or one with no barrier, in 6, where barriers averaged 1.0 eV. Six slower ones hadn't ended, and neither search can find a mechanism that wasn't among its routes.", "On our structures, mostly of non-metals, VASP's single points repeated 133 of r²SCAN+rVV10's barriers to 0.008 eV on average (1% of their mean size), and 159 reaction energies to 0.012 eV (1%). A finer k-mesh moved such values by under 0.01 eV on average (under 1%), and by 0.17 eV at most.", "Energies are electronic ones, extrapolated to no smearing, with no zero-point, thermal or entropy terms and no spin–orbit coupling. They hold for this slab and coverage, and the slab's size wasn't varied for this case."], "reacting_bonds": {"site_and_mechanism": "AsHC(CH₃)₃ goes to a surface As atom and H to the other", "bonds_to_form": ["As103–As98", "H117–As97"], "bonds_to_break": ["As103–H117"], "bonds_free_to_break_or_stay": ["As97–As98"]}, "outcome": "One saddle was found on the path.", "values": [{"quantity": "barrier", "definition": "The energy of the saddle less that of the adsorbed complex. The path itself starts 0.03 eV above the latter, and no barrier between those two was calculated.", "eV": {"r²SCAN+rVV10": 1.95, "HSE06-D3(BJ)": 1.96, "rev-vdW-DF2": 1.77, "RPBE": 2.02, "r²SCAN+rVV10 on a finer k-mesh": 1.95}, "agreement": "The slab's 3 methods with dispersion span 0.19 eV, or 10% of r²SCAN+rVV10's value.", "zero_point_term_to_add_eV": {"r²SCAN+rVV10": -0.09}}, {"quantity": "saddle's energy from the gas", "definition": "The energy of the saddle less that of the reactants apart. It's negative where the saddle lies below the gas's level.", "eV": {"r²SCAN+rVV10": 1.53, "HSE06-D3(BJ)": 1.33, "rev-vdW-DF2": 1.39, "RPBE": 2.3, "r²SCAN+rVV10 on a finer k-mesh": 1.53}, "agreement": "The slab's 3 methods with dispersion agree on the sign, and span 0.20 eV, or 13% of r²SCAN+rVV10's value. RPBE, without dispersion, has the same sign as r²SCAN+rVV10."}, {"quantity": "reverse barrier", "definition": "The energy of the saddle less that of the path's end.", "eV": {"r²SCAN+rVV10": 1.97, "HSE06-D3(BJ)": 2.06, "rev-vdW-DF2": 1.76, "RPBE": 1.85, "r²SCAN+rVV10 on a finer k-mesh": 1.97}, "agreement": "The slab's 3 methods with dispersion span 0.30 eV, or 15% of r²SCAN+rVV10's value.", "zero_point_term_to_add_eV": {"r²SCAN+rVV10": -0.08}}, {"quantity": "largest rise", "definition": "Each method's own largest rise from one state to a later one, between the reactants and the products, among the states that it calculated. In r²SCAN+rVV10 it's from the adsorbed complex to the saddle.", "eV": {"r²SCAN+rVV10": 1.95, "HSE06-D3(BJ)": 1.96, "rev-vdW-DF2": 1.77, "RPBE": 2.3, "r²SCAN+rVV10 on a finer k-mesh": 1.95}, "agreement": "The slab's 3 methods with dispersion span 0.19 eV, or 10% of r²SCAN+rVV10's value.", "zero_point_term_to_add_eV": {"r²SCAN+rVV10": -0.09}}, {"quantity": "adsorption energy", "definition": "The energy of the adsorbed complex less that of the reactants apart. It's negative where the gas binds, before it reacts. Only places near the reacting sites were searched.", "eV": {"r²SCAN+rVV10": -0.41, "HSE06-D3(BJ)": -0.63, "rev-vdW-DF2": -0.38, "RPBE": 0.28, "r²SCAN+rVV10 on a finer k-mesh": -0.41}, "agreement": "The slab's 3 methods with dispersion agree on the sign, and span 0.25 eV, or 61% of r²SCAN+rVV10's value. RPBE, without dispersion, has the opposite sign to r²SCAN+rVV10."}, {"quantity": "reaction energy", "definition": "The energy of the path's end less that of the reactants apart. It's negative where the step releases energy. The product is the minimum in which this path ends, and may not be the lowest.", "eV": {"r²SCAN+rVV10": -0.44, "HSE06-D3(BJ)": -0.73, "rev-vdW-DF2": -0.37, "RPBE": 0.45, "r²SCAN+rVV10 on a finer k-mesh": -0.44}, "agreement": "The slab's 3 methods with dispersion agree on the sign, and span 0.36 eV, or 82% of r²SCAN+rVV10's value. RPBE, without dispersion, has the opposite sign to r²SCAN+rVV10."}], "rate_constants": {"about": "log₁₀ of rates in s⁻¹ over one saddle at one site, by harmonic transition-state theory. Each takes its method's energies, and r²SCAN+rVV10's quantum vibrations of the atoms that the zero-point terms cover, with those under 50 cm⁻¹ raised to that. The spread is that of the methods with dispersion. It isn't the whole error, since tunnelling, other paths, anharmonic motion and the other atoms' entropy are left out. None is given where a barrier is too low for the theory, or from a molecule that the method binds by under 3kT. They haven't been checked against measurements, and aren't rates of growth or etching.", "tables": [{"of": "From the adsorbed complex over the saddle. The molecule can desorb instead, so this doesn't rank gases by how readily they react.", "rates": [{"celsius": 400, "log10_per_second": {"r²SCAN+rVV10": -1.5, "HSE06-D3(BJ)": -1.6, "rev-vdW-DF2": -0.2, "RPBE": null}, "spread_in_decades": 1.4}, {"celsius": 550, "log10_per_second": {"r²SCAN+rVV10": 1.0, "HSE06-D3(BJ)": 0.9, "rev-vdW-DF2": 2.1, "RPBE": null}, "spread_in_decades": 1.2}, {"celsius": 700, "log10_per_second": {"r²SCAN+rVV10": 2.8, "HSE06-D3(BJ)": 2.7, "rev-vdW-DF2": 3.7, "RPBE": null}, "spread_in_decades": 1.0}]}, {"of": "Backwards from the path's end over the saddle.", "rates": [{"celsius": 400, "log10_per_second": {"r²SCAN+rVV10": -1.3, "HSE06-D3(BJ)": -2.0, "rev-vdW-DF2": 0.3, "RPBE": -0.5}, "spread_in_decades": 2.3}, {"celsius": 550, "log10_per_second": {"r²SCAN+rVV10": 1.3, "HSE06-D3(BJ)": 0.7, "rev-vdW-DF2": 2.6, "RPBE": 2.0}, "spread_in_decades": 1.9}, {"celsius": 700, "log10_per_second": {"r²SCAN+rVV10": 3.1, "HSE06-D3(BJ)": 2.6, "rev-vdW-DF2": 4.2, "RPBE": 3.7}, "spread_in_decades": 1.6}]}]}, "states": {"about": "All of these are r²SCAN+rVV10's, unless a key names another method. An atom's number is its place in the cell, and a bonded neighbour is any atom within about 1.3 times the sum of the covalent radii, which at a saddle can be a mere contact. Energies count from the surface before the step, with any arriving gas far away. An imaginary wavenumber is from DFT's curvature along a direction that the optimiser's model gave, so its size is a lower limit. Stiff vibrations are the harmonic ones above 1300 cm⁻¹, of the atoms around the reacting bonds alone. Bader's charges are left out where their basins were doubtful, and on a slab with covalent bonds between like atoms, where their signs can mislead. Löwdin's are on another scale, and are too positive by the electrons that their orbitals miss, as their mean shows. A slab's gap and edges are those of the whole thin slab at its k-points, surface states and underside included, so they aren't the material's own. Those points omit Γ, so they can overstate even the slab's gap, and serve only to compare states. Where a molecule has no bound empty level, its LUMO is a state of its box. The dipole is the whole cell's, and is positive where its positive end is on top.", "in_order": [{"state": "the surface before the step", "is": "a minimum", "lengths_Å": {"As97–As98": 2.48}, "bonded_neighbours_Å": {"As97": "As4 2.45, As98 2.48, As99 2.49", "As98": "As6 2.45, As99 2.48, As97 2.48"}, "loewdin_charges_e": {"As97": 0.08, "As98": 0.08, "mean of all atoms": 0.03}, "gap_eV": {"r²SCAN+rVV10": 1.77, "HSE06-D3(BJ)": 2.16}, "band_edges_from_the_vacuum_eV": {"r²SCAN+rVV10": {"highest_filled": -5.3, "lowest_empty": -3.53}, "HSE06-D3(BJ)": {"highest_filled": -5.48, "lowest_empty": -3.32}}, "dipole_e_Å": -1.54}, {"state": "the arriving gas", "is": "a molecule of AsC₄H₁₁", "lengths_Å": {"As103–H117": 1.52}, "stiff_vibrations_per_cm": [2159, 2173], "bonded_neighbours_Å": {"As103": "H118 1.52, H117 1.52, C104 2.01", "H117": "As103 1.52"}, "loewdin_charges_e": {"As103": 0.2, "H117": 0.0, "mean of all atoms": 0.03}, "homo_lumo_gap_eV": {"r²SCAN+rVV10": 5.76, "HSE06-D3(BJ)": 5.99}}, {"state": "the adsorbed complex", "is": "a minimum off the path, the lowest that was found with the gas whole, which may lie at another site", "energy_eV": -0.41, "lengths_Å": {"As103–H117": 1.52, "As103–As97": 3.55, "As103–As102": 3.85}, "stiff_vibrations_per_cm": [2147, 2168], "bonded_neighbours_Å": {"As97": "As4 2.45, As98 2.48, As99 2.49", "As102": "As12 2.46, As101 2.48, As100 2.49", "As103": "H118 1.52, H117 1.52, C104 2.01", "H117": "As103 1.52"}, "loewdin_charges_e": {"As97": 0.09, "As102": 0.09, "As103": 0.2, "H117": -0.01, "mean of all atoms": 0.03}, "gap_eV": {"r²SCAN+rVV10": 1.77, "HSE06-D3(BJ)": 2.15}, "dipole_e_Å": -1.39}, {"state": "the path's start", "is": "a minimum", "energy_eV": -0.38, "lengths_Å": {"As103–As98": 4.68, "H117–As97": 3.45, "As103–H117": 1.52, "As97–As98": 2.48}}, {"state": "the saddle", "is": "a saddle", "energy_eV": 1.53, "lengths_Å": {"As103–As98": 3.04, "H117–As97": 2.3, "As103–H117": 1.59, "As97–As98": 4.09}, "angles_deg": {"H117–As103–As98": 70, "As97–As98–As103": 64, "As103–H117–As97": 172, "As98–As97–H117": 44}, "imaginary_wavenumber_per_cm": 111, "stiff_vibrations_per_cm": [1492, 1527], "bonded_neighbours_Å": {"As97": "As99 2.37, As4 2.44", "As98": "H118 1.85, As6 2.45, As99 2.72, As103 3.04, As10 3.05", "As103": "H117 1.59, H118 1.61, C104 2.01, As98 3.04", "H117": "As103 1.59"}, "loewdin_charges_e": {"As97": -0.17, "As98": 0.15, "As103": 0.3, "H117": 0.01, "mean of all atoms": 0.03}, "gap_eV": {"r²SCAN+rVV10": 0.74, "HSE06-D3(BJ)": 1.13}, "dipole_e_Å": -1.23, "other_bonds_since_the_reactants": "As10–As98 and As98–H118 formed"}, {"state": "the path's end", "is": "a minimum", "energy_eV": -0.44, "lengths_Å": {"As103–As98": 2.45, "H117–As97": 1.53, "As103–H117": 2.59, "As97–As98": 4.0}, "stiff_vibrations_per_cm": [2074, 2110], "bonded_neighbours_Å": {"As97": "H117 1.53, As4 2.45, As99 2.50", "As98": "As6 2.45, As103 2.45, As99 2.51", "As103": "H118 1.53, C104 2.02, As98 2.45", "H117": "As97 1.53"}, "loewdin_charges_e": {"As97": 0.09, "As98": 0.06, "As103": 0.22, "H117": 0.02, "mean of all atoms": 0.03}, "gap_eV": {"r²SCAN+rVV10": 1.75, "HSE06-D3(BJ)": 2.13}, "dipole_e_Å": -1.21}]}, "structures": {"about": "Positions in Å of the reacting groups and the atoms that hold them, with the vacuum along +z. The slab is periodic in its plane, so two bonded atoms may be printed a cell apart. The minima and saddles are r²SCAN+rVV10's.", "the path's start": "As4 8.12 2.07 16.18; As6 11.45 3.99 16.19; As10 11.52 7.99 16.77; As97 8.52 2.73 18.50; As98 10.67 3.97 18.51; As99 8.52 5.22 18.51; As103 11.67 -0.29 20.16; C104 11.41 0.10 22.12; C105 12.80 0.19 22.74; H106 12.72 0.35 23.82; H107 13.37 -0.73 22.59; H108 13.37 1.02 22.32; C109 10.64 1.40 22.33; H110 10.52 1.58 23.41; H111 11.17 2.25 21.90; H112 9.65 1.35 21.88; C113 10.63 -1.08 22.70; H114 10.49 -0.95 23.78; H115 9.64 -1.18 22.24; H116 11.17 -2.03 22.55; H117 10.23 0.02 19.77; H118 12.13 1.11 19.80", "the saddle": "As4 8.06 2.08 16.28; As6 11.55 4.09 16.15; As10 11.51 7.86 16.64; As97 8.04 2.88 18.59; As98 11.33 5.28 18.27; As99 8.62 5.18 18.56; As103 11.83 2.47 19.30; C104 11.49 2.55 21.27; C105 12.84 2.66 21.98; H106 12.69 2.64 23.06; H107 13.50 1.83 21.72; H108 13.35 3.59 21.73; C109 10.58 3.72 21.64; H110 10.39 3.71 22.72; H111 11.04 4.68 21.39; H112 9.62 3.65 21.13; C113 10.80 1.22 21.60; H114 10.62 1.16 22.68; H115 9.84 1.13 21.09; H116 11.42 0.36 21.33; H117 10.30 2.63 18.89; H118 12.32 4.00 19.16", "the path's end": "As4 8.04 2.03 16.18; As6 11.52 4.04 16.17; As10 11.56 7.97 16.73; As97 7.67 2.75 18.49; As98 11.10 4.81 18.45; As99 8.60 5.06 18.59; As103 11.47 2.65 19.54; C104 11.97 3.34 21.38; C105 13.14 4.31 21.34; H106 13.37 4.65 22.36; H107 14.04 3.83 20.94; H108 12.93 5.19 20.74; C109 10.73 4.01 21.96; H110 10.91 4.29 23.00; H111 10.48 4.93 21.42; H112 9.86 3.35 21.94; C113 12.33 2.09 22.18; H114 12.59 2.38 23.21; H115 11.50 1.39 22.23; H116 13.19 1.57 21.75; H117 8.98 2.16 19.02; H118 12.89 2.63 19.00"}, "run_times": ["relaxations with the learned potential PET-MAD and D3(BJ) (102 atoms): 36 s on 8 vCPUs (Intel Xeon).", "search for the step's paths with the learned potential PET-MAD and D3(BJ) (118 atoms): 4,305 s on 16 vCPUs (AMD EPYC).", "r²SCAN+rVV10 relaxation in our DFT code, with the learned potential PET-MAD choosing the steps, 4 runs (102 to 118 atoms): 98 to 444 s each on 16 vCPUs (AMD EPYC, Intel Xeon).", "r²SCAN+rVV10 single point in our DFT code, with a search for lower electronic states, 7 runs (102 to 118 atoms): 277 to 562 s each on 16 vCPUs (AMD EPYC, Intel Xeon).", "r²SCAN+rVV10 relaxation of a molecule in our DFT code, with the learned potential PET-MAD choosing the steps (16 atoms): 36 s on 8 vCPUs (AMD EPYC).", "r²SCAN+rVV10 single point of a molecule in our DFT code, with a search for lower electronic states, 2 runs (16 atoms): 24 to 39 s each on 8 vCPUs (AMD EPYC).", "r²SCAN+rVV10 search for saddles and their ends in our DFT code, with the learned potential PET-MAD choosing the steps (118 atoms): 10,707 s on 16 vCPUs (AMD EPYC).", "rev-vdW-DF2 single point of a molecule in our DFT code, with a search for lower electronic states (16 atoms): 18 s on 8 vCPUs (AMD EPYC).", "RPBE single point of a molecule in our DFT code, with a search for lower electronic states (16 atoms): 15 s on 8 vCPUs (AMD EPYC).", "HSE06-D3(BJ) single point of a molecule in our DFT code, with a search for lower electronic states (16 atoms): 27 s on 8 vCPUs (AMD EPYC).", "rev-vdW-DF2 single point in our DFT code, with a search for lower electronic states (102 atoms): 288 s on 16 vCPUs (Intel Xeon).", "RPBE single point in our DFT code, with a search for lower electronic states (102 atoms): 148 s on 16 vCPUs (AMD EPYC).", "HSE06-D3(BJ) single point in our DFT code, with a search for lower electronic states (102 atoms): 1,326 s on 32 vCPUs (AMD EPYC).", "r²SCAN+rVV10 single point in our DFT code, with a search for lower electronic states (102 atoms): 484 s on 32 vCPUs (Intel Xeon).", "rev-vdW-DF2 single points on 3 structures in our DFT code, with a search for lower electronic states (118 atoms): 2,082 s on 16 vCPUs (Intel Xeon).", "RPBE single points on 3 structures in our DFT code, with a search for lower electronic states (118 atoms): 676 s on 16 vCPUs (AMD EPYC).", "HSE06-D3(BJ) single points on 3 structures in our DFT code, with a search for lower electronic states (118 atoms): 120 s on one H100.", "r²SCAN+rVV10 single points on 3 structures in our DFT code, with a search for lower electronic states (118 atoms): 3,511 s on 32 vCPUs (Intel Xeon).", "r²SCAN+rVV10 force constants by finite differences in our DFT code, 4 runs (102 to 118 atoms): 1,623 to 2,609 s each on 16 vCPUs (AMD EPYC, Intel Xeon).", "r²SCAN+rVV10 force constants by finite differences in our DFT code (16 atoms): 74 s on 8 vCPUs (AMD EPYC)."]}